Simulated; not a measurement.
{"material": "amorphous SiO₂/largely crystalline HfO₂ with an oxide layer of 50% In and 50% La, at 10.9×10¹⁴ cations/cm²", "family": "thinner and thicker dipole layers between amorphous silica and largely crystalline hafnia", "design": {"dopant": "In", "codopant": "La", "share": 50, "cations": 12}, "added_cations_1e14_per_cm2": {"In": 5.44, "La": 5.44}, "method": "Learned potentials made this structure. NEP89 quenched the two films, and PET-MAD relaxed them, and then, with every mass set to 25 u, melted the middle of the stack at 5000 K, held it at 3200 K for 4.5 ps, cooled it to 1400 K in 9 ps and then to 100 K, and relaxed it. r²SCAN at 500 eV (PAW, Γ point, dipole correction) then relaxed it for up to 12 steps, towards 0.12 eV/Å. Atoms tagged 0 stayed where the potentials put them, and those tagged 2 moved as one body. The undoped stacks' and crystalline oxides' values were calculated beforehand in the DFT code, with the same PAW files. A threshold shift is the vacuum step of a blank, which is the same stack with a layer of HfO₂, less this stack's. The blank's layer has as many cations as this one. What HSE06 adds to the blank is taken from a blank with eight. No cell was tested for whether bonds still join the silica to the hafnia.", "check_against_measurements": "At this dose the method failed its check. With La, Al and Y, mean shifts from the blank were 0.37 V off, where predicting no shift gives 0.29, though the three came out in the measured order. From the stack with no layer, which wasn't the check's zero, they were 0.20 V off. The measured values were interpolated or scaled from other doses, and the other elements and quantities are unchecked at this one. No measured shift was compared for In. Measured with La alone, in other stacks: −55 mV for each 10¹⁴/cm² (Suarez-Segovia et al., IEEE Electron Device Letters), and −0.35 V from a cap of unknown dose (Sato et al., VLSI Symposium 2008).", "limits": "There is no silicon channel, gate metal or fixed charge, and the layer was put at the interface by hand. The potentials have no explicit long-range electrostatics. PET-MAD's energies favour large dipoles more than r²SCAN's do, so it probably exaggerates differences between layers. The slab's free faces can set its gap. The melt's height is fixed by an assumed volume for each oxide, which the added thickness mostly repeats.", "note": "This is one small glass. Its step scatters from glass to glass by 0.6 to 1.2 V, depending on the layer, so only the mean of many is a prediction. A state's shares are as the DFT code divides it among the atoms, and another division would give other shares.", "zero_of_the_shifts": "The blank only adds HfO₂ to HfO₂, which should shift nothing, yet its vacuum step lies 0.41 ± 0.05 V from that of the stack with no layer, for an unknown cause. So the zero of these shifts is unsure by about that much, and those from the blank were mostly more negative than the measured ones.", "threshold_shift_of_all_cells_V": {"mean": -0.712, "standard_error": 0.066, "cells": 126, "mean_from_the_stack_with_no_layer": -0.309}, "r2SCAN": {"vacuum_step_hafnia_less_silica_eV": -0.734, "slab_gap_eV": 3.121, "highest_filled_state_shares": {"O": 0.94, "Si": 0.0, "Hf": 0.01, "La": 0.03, "In": 0.01}, "lowest_empty_state_shares": {"O": 0.58, "Si": 0.03, "Hf": 0.03, "La": 0.02, "In": 0.33}, "threshold_shift_V": -0.994, "largest_force_left_eV_per_angstrom": 0.539, "dopants": {"In": {"effective_coordination_number": 4.57, "oxygen_bond_angstrom": 2.113, "share_of_its_oxygens_on_Si": 0.43, "share_of_its_oxygens_on_Hf": 0.43}, "La": {"effective_coordination_number": 6.11, "oxygen_bond_angstrom": 2.472, "share_of_its_oxygens_on_Si": 0.12, "share_of_its_oxygens_on_Hf": 0.75}}, "Si_O_Si_bridges": 44, "oxygens_on_one_Si": 8, "O_O_bonds": 0}, "structure_from_the_learned_potentials": {"cell_angstrom": [10.5, 10.5, 31.0], "elements": "O O O Si O Si Si Si Si O O O Si O O Si O O Si O Si O O Si O Si O Si O Si O O O O O Si O O Si O Si O O O O O O Si O O O O O O O Si O Si Si Si Si O Si O O O O O Si O O O O Hf O Hf Hf O O O O O O O O O Hf Hf O O O Hf O Hf O O O O Hf O Hf O O O Hf O Hf Hf O O O O Hf Hf Hf O Hf Hf O Hf O O O Hf Hf Hf O O O Hf O Hf O O O O O O O O Hf O O O La In O La O In O La O O La O O O O O In La O O In O In La In O O O O O", "tags": "101001111001011111000011000010001111110101010010000100011110101101010100221221221222211121211122222122112111212212211112111122121221112121111222111111111111111111111111111111", "positions_angstrom": [[8.048, 5.905, 14.736], [8.64, 5.703, 7.729], [2.17, 9.78, 9.278], [5.654, 4.928, 6.919], [6.681, 10.021, 9.028], [6.002, 0.966, 9.325], [9.441, 5.183, 14.213], [1.943, 8.78, 12.152], [1.612, 4.808, 9.44], [6.353, 4.644, 8.365], [8.553, 8.902, 7.61], [10.437, 2.184, 12.158], [1.719, 0.686, 8.71], [5.919, 1.454, 12.862], [6.952, 6.288, 11.916], [9.431, 9.727, 11.815], [4.766, 0.476, 10.284], [8.788, 0.232, 12.903], [2.967, 1.622, 6.14], [2.766, 3.223, 5.83], [8.082, 9.222, 9.108], [2.188, 3.916, 8.198], [7.589, 7.826, 9.85], [1.054, 2.665, 11.173], [8.873, 7.211, 5.582], [7.969, 4.474, 8.576], [9.904, 9.843, 5.57], [2.728, 4.519, 6.783], [9.303, 5.183, 12.563], [0.227, 0.651, 6.11], [0.451, 7.987, 6.951], [4.494, 1.259, 5.647], [7.101, 3.756, 12.346], [9.106, 9.919, 10.189], [8.296, 4.661, 10.136], [2.791, 8.329, 9.532], [1.47, 1.588, 10.023], [6.023, 8.937, 11.809], [8.563, 2.838, 6.188], [2.91, 5.128, 10.403], [8.208, 5.837, 6.158], [6.787, 1.995, 10.32], [2.876, 1.287, 7.735], [4.822, 3.413, 11.222], [8.455, 3.114, 7.801], [5.592, 3.574, 6.054], [2.274, 8.958, 16.597], [9.53, 8.482, 6.397], [0.432, 0.506, 7.726], [6.58, 5.996, 6.111], [1.726, 0.815, 5.448], [1.981, 7.788, 10.838], [4.114, 5.325, 7.044], [0.811, 6.047, 8.737], [7.326, 1.817, 5.772], [7.238, 7.857, 11.423], [3.354, 9.68, 12.038], [3.518, 4.256, 11.652], [4.645, 9.55, 11.058], [1.43, 6.865, 7.485], [6.115, 2.554, 11.733], [1.761, 5.754, 6.334], [7.989, 4.932, 11.679], [0.561, 3.966, 10.307], [8.563, 4.352, 5.502], [9.364, 3.649, 14.777], [5.712, 1.647, 7.886], [4.352, 8.404, 9.95], [5.797, 2.002, 6.315], [8.564, 8.351, 12.216], [2.737, 7.598, 8.116], [9.898, 2.016, 5.806], [8.194, 3.071, 23.738], [9.668, 10.07, 25.123], [6.514, 8.436, 21.835], [9.67, 3.07, 25.123], [1.831, 8.32, 24.02], [8.976, 8.635, 18.517], [0.464, 4.818, 25.49], [2.944, 6.57, 23.735], [8.48, 1.277, 15.592], [5.665, 6.572, 23.541], [8.523, 1.322, 25.551], [3.272, 4.82, 25.549], [8.192, 6.574, 23.739], [7.283, 6.889, 19.976], [2.726, 1.177, 20.12], [3.002, 4.937, 20.287], [0.463, 8.321, 25.493], [4.111, 6.744, 20.294], [5.664, 10.071, 23.542], [5.559, 10.31, 21.412], [7.035, 4.911, 21.908], [0.468, 6.518, 21.392], [0.417, 3.07, 23.535], [5.712, 1.32, 25.498], [2.946, 3.071, 23.734], [8.523, 8.323, 25.552], [4.418, 3.069, 25.125], [7.917, 3.056, 20.271], [7.081, 1.322, 24.027], [3.271, 1.321, 25.548], [5.546, 6.588, 17.146], [1.664, 8.237, 21.852], [7.083, 4.821, 24.025], [9.663, 8.113, 21.365], [5.748, 6.431, 21.345], [0.418, 9.858, 21.428], [0.415, 10.069, 23.536], [1.864, 3.087, 19.841], [0.415, 6.571, 23.536], [8.524, 4.823, 25.55], [8.149, 8.857, 20.24], [7.079, 8.322, 24.028], [1.833, 4.819, 24.02], [1.518, 1.182, 21.811], [5.317, 4.617, 17.469], [4.36, 8.077, 16.176], [3.405, 4.414, 18.203], [4.415, 10.07, 25.126], [0.758, 0.728, 15.326], [10.327, 2.67, 17.722], [4.59, 8.972, 17.94], [7.964, 4.983, 19.626], [1.832, 1.321, 24.019], [9.668, 6.571, 25.122], [9.235, 0.139, 20.793], [5.712, 4.82, 25.495], [1.684, 4.914, 21.902], [4.416, 6.569, 25.125], [5.667, 3.07, 23.541], [6.007, 3.166, 21.256], [9.686, 5.091, 20.692], [6.614, 10.121, 19.75], [3.27, 8.32, 25.547], [4.472, 4.566, 21.597], [0.463, 1.321, 25.49], [4.661, 1.84, 20.408], [1.314, 10.212, 19.626], [6.724, 1.359, 21.985], [1.787, 3.059, 17.67], [2.943, 10.071, 23.736], [8.192, 10.072, 23.739], [5.711, 8.32, 25.5], [6.748, 10.285, 14.224], [2.972, 4.847, 14.817], [5.918, 4.606, 19.506], [7.85, 7.404, 16.75], [2.042, 8.095, 13.564], [8.474, 3.151, 16.661], [2.291, 3.211, 15.778], [5.75, 0.499, 17.728], [2.354, 3.183, 12.059], [9.775, 8.465, 15.843], [2.763, 8.338, 19.167], [7.188, 9.686, 16.565], [0.359, 5.777, 14.703], [2.941, 6.625, 15.84], [6.41, 2.885, 17.24], [4.581, 10.312, 15.558], [9.912, 1.696, 14.037], [10.095, 2.816, 21.187], [0.532, 9.615, 12.02], [1.562, 6.332, 19.708], [2.658, 0.409, 15.83], [5.058, 4.589, 15.388], [1.083, 7.674, 15.298], [9.78, 10.368, 17.064], [5.994, 5.832, 14.032], [8.198, 5.039, 17.663], [3.753, 9.966, 20.689], [2.799, 1.346, 17.947], [3.907, 5.18, 12.958], [5.773, 7.819, 14.683]]}, "structure_after_r2SCAN": {"cell_angstrom": [10.5, 10.5, 31.0], "elements": "O O O Si O Si Si Si Si O O O Si O O Si O O Si O Si O O Si O Si O Si O Si O O O O O Si O O Si O Si O O O O O O Si O O O O O O O Si O Si Si Si Si O Si O O O O O Si O O O O Hf O Hf Hf O O O O O O O O O Hf Hf O O O Hf O Hf O O O O Hf O Hf O O O Hf O Hf Hf O O O O Hf Hf Hf O Hf Hf O Hf O O O Hf Hf Hf O O O Hf O Hf O O O O O O O O Hf O O O La In O La O In O La O O La O O O O O In La O O In O In La In O O O O O", "tags": "101001111001011111000011000010001111110101010010000100011110101101010100221221221222211121211122222122112111212212211112111122121221112121111222111111111111111111111111111111", "positions_angstrom": [[7.896, 5.586, 14.544], [8.64, 5.703, 7.729], [2.133, 9.76, 9.287], [5.654, 4.928, 6.919], [6.681, 10.021, 9.028], [6.015, 0.963, 9.312], [9.301, 4.877, 14.102], [1.954, 8.93, 12.147], [1.589, 4.794, 9.422], [6.353, 4.644, 8.365], [8.553, 8.902, 7.61], [10.555, 2.108, 12.223], [1.719, 0.686, 8.71], [5.864, 1.379, 12.806], [6.975, 6.255, 11.808], [9.428, 9.718, 11.741], [4.764, 0.473, 10.244], [8.774, 0.203, 12.811], [2.967, 1.622, 6.14], [2.766, 3.223, 5.83], [8.082, 9.222, 9.108], [2.188, 3.916, 8.198], [7.603, 7.812, 9.798], [1.082, 2.655, 11.186], [8.873, 7.211, 5.582], [7.969, 4.474, 8.576], [9.904, 9.843, 5.57], [2.728, 4.519, 6.783], [9.272, 4.952, 12.459], [0.227, 0.651, 6.11], [0.451, 7.987, 6.951], [4.494, 1.259, 5.647], [6.928, 3.774, 12.306], [9.112, 9.939, 10.135], [8.298, 4.569, 10.117], [2.783, 8.319, 9.551], [1.51, 1.6, 10.018], [6.066, 8.91, 11.749], [8.563, 2.838, 6.188], [2.922, 5.146, 10.304], [8.208, 5.837, 6.158], [6.825, 1.955, 10.314], [2.876, 1.287, 7.735], [4.779, 3.287, 11.048], [8.455, 3.114, 7.801], [5.592, 3.574, 6.054], [1.919, 8.476, 16.524], [9.53, 8.482, 6.397], [0.432, 0.506, 7.726], [6.58, 5.996, 6.111], [1.726, 0.815, 5.448], [2.037, 7.807, 10.938], [4.114, 5.325, 7.044], [0.811, 6.047, 8.737], [7.326, 1.817, 5.772], [7.271, 7.809, 11.373], [3.409, 9.716, 12.024], [3.569, 4.242, 11.491], [4.691, 9.55, 11.025], [1.43, 6.865, 7.485], [6.058, 2.478, 11.688], [1.761, 5.754, 6.334], [7.92, 4.874, 11.628], [0.568, 3.949, 10.318], [8.563, 4.352, 5.502], [9.201, 3.368, 14.684], [5.712, 1.647, 7.886], [4.349, 8.406, 9.932], [5.797, 2.002, 6.315], [8.622, 8.302, 12.129], [2.737, 7.598, 8.116], [9.898, 2.016, 5.806], [7.843, 2.583, 23.305], [9.316, 9.582, 24.69], [6.174, 7.942, 21.436], [9.318, 2.582, 24.69], [1.479, 7.832, 23.587], [8.767, 8.055, 18.255], [0.112, 4.33, 25.058], [2.592, 6.082, 23.302], [8.404, 0.929, 15.425], [5.313, 6.084, 23.108], [8.171, 0.833, 25.118], [2.92, 4.332, 25.116], [7.841, 6.085, 23.306], [6.915, 6.431, 19.574], [2.429, 0.701, 19.682], [2.639, 4.42, 19.814], [0.112, 7.832, 25.06], [3.775, 6.202, 19.823], [5.312, 9.582, 23.109], [5.228, 9.83, 21.01], [6.683, 4.435, 21.476], [0.145, 6.041, 20.972], [0.066, 2.581, 23.102], [5.36, 0.832, 25.065], [2.594, 2.582, 23.302], [8.172, 7.834, 25.119], [4.066, 2.581, 24.692], [7.589, 2.588, 19.84], [6.729, 0.833, 23.594], [2.919, 0.833, 25.115], [5.325, 6.061, 16.75], [1.345, 7.766, 21.383], [6.731, 4.333, 23.592], [9.324, 7.653, 21.063], [5.37, 5.929, 20.917], [0.094, 9.392, 21.009], [0.063, 9.581, 23.103], [1.563, 2.571, 19.37], [0.064, 6.082, 23.103], [8.172, 4.335, 25.118], [7.814, 8.335, 19.919], [6.727, 7.833, 23.595], [1.481, 4.33, 23.587], [1.198, 0.697, 21.385], [5.005, 4.104, 17.107], [4.27, 7.632, 15.865], [3.091, 3.834, 17.734], [4.063, 9.582, 24.693], [0.721, 0.744, 15.604], [9.997, 2.196, 17.642], [4.375, 8.433, 17.659], [7.638, 4.545, 19.283], [1.48, 0.832, 23.586], [9.317, 6.082, 24.69], [8.948, -0.335, 20.275], [5.361, 4.331, 25.062], [1.35, 4.425, 21.454], [4.064, 6.081, 24.692], [5.315, 2.581, 23.108], [5.682, 2.671, 20.835], [9.348, 4.642, 20.318], [6.332, 9.626, 19.398], [2.919, 7.832, 25.114], [4.113, 4.044, 21.136], [0.111, 0.833, 25.058], [4.396, 1.311, 19.949], [0.969, 9.791, 19.179], [6.402, 0.872, 21.567], [1.466, 2.399, 17.13], [2.591, 9.582, 23.303], [7.84, 9.583, 23.306], [5.359, 7.832, 25.067], [6.746, 10.119, 14.167], [2.79, 4.513, 14.437], [5.6, 4.139, 19.107], [7.627, 7.042, 16.467], [1.889, 8.638, 13.74], [8.211, 2.732, 16.504], [1.767, 3.08, 15.331], [5.323, 0.104, 17.515], [2.382, 3.249, 12.043], [9.535, 8.262, 15.54], [2.44, 7.858, 18.813], [6.998, 9.424, 16.424], [0.209, 5.515, 14.536], [2.82, 6.386, 15.249], [6.122, 2.398, 16.9], [4.402, 9.774, 15.265], [9.956, 1.501, 14.053], [9.838, 2.338, 20.623], [0.541, 9.696, 11.869], [1.214, 5.839, 19.274], [2.418, -0.355, 15.371], [4.796, 4.062, 15.034], [0.844, 7.357, 15.114], [9.523, 9.974, 17.076], [5.846, 5.454, 13.886], [7.961, 4.645, 17.346], [3.42, 9.494, 20.298], [2.69, 0.836, 17.568], [3.981, 5.193, 12.738], [5.797, 7.464, 14.503]]}, "run_times": ["melt and quench of 2 cells with the learned potential PET-MAD, 64 runs (174 atoms): 2,218 to 4,965 s each on 4 vCPUs (AMD EPYC, Intel Xeon).", "r²SCAN relaxation, 128 runs (174 atoms): 149 to 1,180 s each on 16 vCPUs (AMD EPYC, Intel Xeon).", "HSE06 single point, 4 runs (174 atoms): 470 to 795 s each on 16 vCPUs (AMD EPYC, Intel Xeon)."]}